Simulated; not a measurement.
{"film": "amorphous In–Ga oxide (In:Ga = 1:1)", "defect": "an oxygen vacancy", "method": "Plane-wave PAW DFT in VASP 6.6.1, with the potentials In_d, Ga_d_GW, Zn, O and H, at 450 eV, in a periodic amorphous cell of about 72 metal atoms, made self-consistent at the one k-point (¼, ¼, ¼). Each run begins with a rough one in PBEsol, which in a charged cell gives a BRMIX warning, as it starts from neutral atoms. Every run is a single point at a structure that r²SCAN relaxed in our DFT code, in a cell that a learned potential had quenched. A defect's structure is a minimum from a search about one site. It needn't be the lowest there, nor its charge the stable one. The cell has one defect for about 100 O, and a uniform background cancels any charge. Its O are matched to the perfect film's by the least movement, which also names any vacant site, and a distance from the defect is from the nearest of that site and its H. r²SCAN and LAK are meta-GGAs, and HSE06 is a screened hybrid. A shift is a core electron's binding energy, as XPS sees it, less its element's mean in the perfect cell. An initial-state shift has no hole, and is that of the depth of r²SCAN's 1s level, for the metals too. A shift with the hole comes from the cost in total energy of taking an electron from one atom's O 1s, In 3d, Ga 2p or Zn 2p shell and out of the cell, while the valence electrons relax, without spin, and the atoms and the other core electrons are held. That cost less the 1s level's depth is set against its mean over eight O, or two atoms of that metal, drawn at random from the perfect cell, and the difference is added to the initial-state shift. A defect's cell is aligned with the perfect one on the levels of the half of the atoms that lie furthest from the defect. The atoms described are any hydroxyl's O, the nearest metal to any H on metal and, where electrons are trapped, the nearby metal or pair of metals whose spheres gain most s electrons in r²SCAN. Beside an H, those must also match the metals that hold the electrons in our DFT code. If that leaves no O or no metal, the most changed one is added, which is that within 4 Å whose 1s level the defect moves most, up or down. In, Ga and Zn count as bonded to O within 2.65, 2.35 and 2.5 Å, and to H within 2.45, 2.2 and 2.25, and H to O within 1.3.", "film's_making": "The film is modelled by 8 cubic, periodic and stoichiometric cells of 180 atoms, with no surface and no hydrogen of their own. A learned potential cooled each from a melt, at 10 K/ps from 1,900 to 700 K, at no pressure. r²SCAN relaxed the cells to zero pressure, though a cube keeps a shear stress of about 1 GPa, and aged them: it put a vacancy (neutral, and +2) or a proton at each O, or a hydride beside each metal atom, relaxed, undid that and relaxed again, and kept any form that was over 0.04 eV lower with no O–O or metal–metal bond. A wider search can still find lower ones. A sputtered or ALD film isn't made so, and its structure may differ.", "known_errors": "An initial-state shift can have the wrong sign beside a defect: in our first 450 or so defects, r²SCAN's hole added 0.4 to 1.0 eV at a hydroxyl, and took 0.3 to 1.0 eV from a metal with trapped electrons, 0.2 ± 0.1 from a hydride's metal and 0.1 ± 0.2 from an O beside a vacancy. Beside a charged defect that was alone, with no free carriers, the shifts would be roughly 0.2 eV higher for each positive charge and lower for each negative one, which can be 100% of them, and that isn't added. The few drawn atoms leave the zero of the shifts with a hole unsure by about 0.04 eV, or 8% of a shift of 0.5 eV. In five defects' cells, a cutoff of 600 eV or four k-points moved r²SCAN's shifts by at most 0.01 eV, or 2% of their mean size. Between gases, such shifts were within about 5% of those of PySCF with all electrons, though each metal had only two or three gases. No larger cell was tried, and no second code has repeated a film.", "lab_check": "Against hydroxyls' measured O 1s shifts in eight crystalline hydroxides and oxyhydroxides, r²SCAN's were 14% (0.16 eV) off on average, mostly too small, which passes our bar of 25%. LAK's and HSE06's were 12% off. In amorphous InGaZnO₄, ZnGa₂O₄ and ZnAl₂O₄, seven separations of O 1s from a metal's line, less the same in that metal's own oxide, were 92% (0.23 eV) off in r²SCAN, which misses that bar, though the sources themselves scatter by 0.1 to 0.3 eV. The shifts of metal–metal bonds in GaSe and InSe had the right sign and were 33% too small, but are too few for a test. No shift at a vacancy or a hydride was checked.", "series": "XPS shifts: oxygen vacancies in amorphous In–Ga oxide (In:Ga = 1:1)", "cell": {"name": "cell 1, site 124", "atoms_with_no_defect": "In36 Ga36 O108", "side_Å": 13.14, "film's_density_g/cm³": 6.02}, "charge": "0", "metals_about_the_vacant_site_in_the_perfect_film": "In2Ga", "atoms_within_4_Å_of_the_defect_or_described_below,_by_their_numbers_in_this_cell,_xyz_in_Å": "the vacant site: 0.00 0.00 0.00; In 29: 1.83 0.21 -0.12; In 17: 0.22 -0.22 2.28; O 127: -1.19 1.31 2.29; Ga 51: -2.04 -0.86 -2.08; O 97: 1.86 -1.48 1.94; Ga 48: -1.36 -2.74 0.54; O 153: -2.15 0.97 -2.06; O 165: -1.19 -1.91 2.21; O 131: -2.54 -1.89 -0.59; O 94: 0.26 -3.22 -0.10; Ga 36: -0.93 2.44 -1.95; O 146: -0.45 -1.39 -2.94; O 108: 2.79 -1.66 -0.59; O 81: 0.35 1.56 -3.03; Ga 70: -1.15 2.99 1.50; Ga 59: 1.91 -2.90 0.66; O 147: -1.53 3.18 -0.28; O 145: 2.91 1.39 -1.60; O 164: -3.54 0.12 0.89; O 174: 2.40 1.83 2.48", "about_this_form": ["The perfect film here is a lower form of the cell, to which the search for this defect led, though the drawn atoms are the first form's."], "atoms": [{"line": "O 1s of atom 97", "is": "the most changed O within 4 Å", "neighbours_(and_how_many_O_each_metal_has)": "Ga at 1.91 Å (5 O), In at 2.09 Å (4 O), In at 2.13 Å (5 O)", "from_the_defect_Å": 3.06, "in_the_perfect_film": "Ga at 1.97 Å (5 O), In at 2.10 Å (5 O), In at 2.29 Å (5 O), In at 2.33 Å (5 O)", "moved_from_there_Å": 0.23, "initial-state_shift_in_r²SCAN_eV": -0.3, "of_which_the_change_from_the_perfect_film_eV": -0.33, "shift_with_the_hole_eV": {"r²SCAN": -0.53, "LAK": -0.56, "HSE06": -0.58}}, {"line": "In 3d of atom 29", "is": "a metal with a share of the trapped electrons", "neighbours": "O at 2.16, 2.17 and 2.32 Å; nearest metal In at 2.93 Å", "from_the_defect_Å": 1.85, "in_the_perfect_film": "O at 2.05, 2.09, 2.10, 2.19 and 2.33 Å; nearest metal Ga at 3.08 Å", "moved_from_there_Å": 0.3, "s_electrons_gained_in_r²SCAN": 0.25, "initial-state_shift_in_r²SCAN_eV": 0.17, "of_which_the_change_from_the_perfect_film_eV": 0.0, "shift_with_the_hole_eV": {"r²SCAN": -0.46, "LAK": -0.43, "HSE06": -0.51}}, {"line": "In 3d of atom 17", "is": "a metal with a share of the trapped electrons", "neighbours": "O at 2.08, 2.09, 2.16 and 2.20 Å; nearest metal In at 2.93 Å", "from_the_defect_Å": 2.3, "in_the_perfect_film": "O at 2.06, 2.10, 2.15, 2.23 and 2.26 Å; nearest metal In at 3.13 Å", "moved_from_there_Å": 0.22, "s_electrons_gained_in_r²SCAN": 0.04, "initial-state_shift_in_r²SCAN_eV": 0.4, "of_which_the_change_from_the_perfect_film_eV": 0.04, "shift_with_the_hole_eV": {"r²SCAN": -0.03, "LAK": -0.08, "HSE06": -0.05}}], "other_atoms_within_4_Å": {"columns": "the atom (and its neighbours), its distance from the defect in Å, its initial-state shift in r²SCAN, and the change in that from the perfect film, in eV", "rows": ["O 127 (In2Ga) 2.89 0.26 0.00", "Ga 51 (4 O) 3.04 0.06 -0.05", "Ga 48 (4 O) 3.11 0.07 0.06", "O 153 (InGa2) 3.14 -0.50 -0.01", "O 165 (InGa2) 3.16 0.43 -0.10", "O 131 (Ga3) 3.22 0.28 -0.06", "O 94 (InGa2) 3.23 -0.20 0.16", "Ga 36 (5 O) 3.26 -0.05 0.06", "O 146 (InGa2) 3.28 0.06 0.00", "O 108 (In2Ga2, was InGa2) 3.30 -0.03 0.20", "O 81 (InGa2) 3.42 -0.13 0.08", "Ga 70 (4 O) 3.54 0.08 -0.07", "Ga 59 (5 O) 3.54 -0.41 0.06", "O 147 (InGa2) 3.54 -0.13 0.02", "O 145 (In3Ga) 3.60 0.07 -0.20", "O 164 (In2Ga) 3.65 -0.76 -0.10", "O 174 (InGa2) 3.90 0.07 -0.31"]}, "initial-state_shifts_in_r²SCAN_of_the_cell's_107_O": {"mean_change_from_the_perfect_film_of_the_13_within_4_Å_eV": -0.05, "greatest_eV": {"here": 0.72, "at_the_same_sites_in_the_perfect_film": 0.72}, "number_over_+0.8_eV": {"here": 0, "at_the_same_sites_in_the_perfect_film": 0}}, "mean_seconds_for_one_hole_on_16_vCPUs,_with_the_last_two_starting_from_r²SCAN's_orbitals": {"the start in PBEsol": 253, "r²SCAN": 390, "LAK": 556, "HSE06": 2790}, "run_times": ["r²SCAN ground state, with core levels and field gradients, in VASP, 2 runs (179 to 180 atoms): 683 to 774 s each on 16 vCPUs (AMD EPYC).", "single points with a core hole in r²SCAN, then LAK, then HSE06, in VASP, 3 runs (179 atoms): 3,250 to 4,378 s each on 16 vCPUs (AMD EPYC).", "LAK ground state, with core levels and field gradients, in VASP (179 atoms): 1,112 s on 16 vCPUs (Intel Xeon).", "HSE06 ground state, with core levels and field gradients, in VASP (179 atoms): 3,888 s on 16 vCPUs (Intel Xeon)."]}